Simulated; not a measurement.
{"material": "amorphous Ga₀.₉Si₀.₁O₁.₁₃N₀.₂₈ on GaN", "family": "amorphous insulators on GaN and silicon carbide", "design": {"channel": "GaN", "host": "Ga", "guest": "Si", "share": 0.1, "nitrogen": 0.2}, "what": "one periodic stack of amorphous Ga₀.₉Si₀.₁O₁.₁₃N₀.₂₈ and GaN(0001), with two interfaces", "formula": "Ga172H18N138O72Si6", "method": "Quenched from the melt with the learned potential PET-MAD, and partly relaxed in r²SCAN with the channel's inner planes held. The barriers use this stack's line-up, HSE06 edges for the channel, and dielectric-dependent PBE0 edges for the vibrating glass. The channel is two mirrored halves, whose backs are capped with hydrogen and face each other across a gap.", "check_against_measurements": {"summary": "Barriers for holes were compared with 18 photoemission values from three groups, mostly of simple oxides on GaN. A change of insulator within one group's values was 0.63 eV off, against 1.03 eV for predicting no change, but among the metal oxides alone it was hardly better than predicting no change. Barriers for electrons failed the same check (1.6 eV off, no better than no change), and oxynitrides, the interface's own dipole and the other properties are unchecked.", "properties": {"barrier for holes": {"bar": "missed, with an error in a change of 0.63 eV, where 0.5 was allowed and predicting no change gives 1.03", "least_change_taken_as_resolved": "0.65 eV"}}, "failed": {"barrier for electrons": "an error in a change of 1.63 eV, against a bar of 0.50 and 1.60 for predicting no change"}}, "caveats": ["By our own rule, a cell is partly crystallised if its cations' strongest Bragg peak is over half a perfect crystal's. Glassy ones have 0.15 to 0.4 of it, and some lie between.", "The hybrid's gaps of these glasses can miss those of real films by about 2 eV either way. Silica's is 9.9 eV against a measured 8.9 (Afanas'ev and Stesmans, 2000), and MgO's barriers on GaN are 2.3 eV for holes and 0.1 for electrons, against a measured 1.2 and 2.8 (Supardan and colleagues, 2019)."], "caution": "Some of these results are doubtful; see the notes after them.", "against_photoemission": "This very pair wasn't compared. In the check's Ga₂O₃ on GaN, the insulator's conduction edge over the channel's valence edge is 0.38 eV below one group's measured value, and the barrier for holes is within 0.1 eV of one group's measured value. Nitrogen moves the valence edge, and this design may miss by another amount.", "quench_ps": 13.8, "partly_crystallised": false, "strongest_bragg_peak_of_the_cations": 0.154, "barriers_ev": {"electrons": 0.888, "holes": -0.078}, "r2scan_gap_at_one_k_point_ev": 0.922, "largest_force_left_ev_angstrom": 0.049, "structure_from_learned_potential": {"lattice_angstrom": [[9.567, 5.524, 0.0], [-9.567, 5.524, 0.0], [0.0, 0.0, 48.744]], "sites_fractional": [["Ga", 0.9923, 0.4878, 0.5742], ["Ga", 0.1647, 0.8322, 0.5731], ["Ga", 0.0024, 0.9957, 0.5753], ["Ga", 0.1672, 0.3276, 0.577], ["Ga", 0.3342, 0.6687, 0.577], ["Ga", 0.3319, 0.1632, 0.5776], ["Ga", 0.4988, 0.502, 0.575], ["Ga", 0.6688, 0.831, 0.5715], ["Ga", 0.5094, 0.0015, 0.5777], ["Ga", 0.663, 0.3297, 0.5763], ["Ga", 0.8321, 0.6621, 0.573], ["Ga", 0.8379, 0.1655, 0.5739], ["N", 0.163, 0.6612, 0.5629], ["N", 0.3398, 0.9993, 0.5641], ["N", 0.1681, 0.1633, 0.5621], ["N", 0.3307, 0.4999, 0.5637], ["N", 0.5001, 0.8327, 0.5626], ["N", 0.4957, 0.3329, 0.5634], ["N", 0.6641, 0.6626, 0.5604], ["N", 0.8368, 0.9977, 0.5614], ["N", 0.6693, 0.165, 0.5626], ["N", 0.8297, 0.4931, 0.562], ["N", 0.9979, 0.8296, 0.5611], ["N", 0.004, 0.33, 0.5618], ["Ga", 0.1664, 0.6655, 0.5225], ["Ga", 0.3354, 0.0012, 0.523], ["Ga", 0.1673, 0.1666, 0.5226], ["Ga", 0.3326, 0.4998, 0.523], ["Ga", 0.499, 0.8335, 0.5223], ["Ga", 0.499, 0.3331, 0.5229], ["Ga", 0.6658, 0.6655, 0.5211], ["Ga", 0.8347, 0.0003, 0.5217], ["Ga", 0.6666, 0.1661, 0.5225], ["Ga", 0.8325, 0.4984, 0.522], ["Ga", 0.9996, 0.8335, 0.5215], ["Ga", 0.0012, 0.3329, 0.522], ["N", 0.0, 0.5, 0.5092], ["N", 0.1667, 0.8333, 0.5092], ["N", 0.0, 0.0, 0.5092], ["N", 0.1667, 0.3333, 0.5092], ["N", 0.3333, 0.6667, 0.5092], ["N", 0.3333, 0.1667, 0.5092], ["N", 0.5, 0.5, 0.5092], ["N", 0.6667, 0.8333, 0.5092], ["N", 0.5, 0.0, 0.5092], ["N", 0.6667, 0.3333, 0.5092], ["N", 0.8333, 0.6667, 0.5092], ["N", 0.8333, 0.1667, 0.5092], ["Ga", 0.0, 0.5, 0.469], ["Ga", 0.1667, 0.8333, 0.469], ["Ga", 0.0, 0.0, 0.469], ["Ga", 0.1667, 0.3333, 0.469], ["Ga", 0.3333, 0.6667, 0.469], ["Ga", 0.3333, 0.1667, 0.469], ["Ga", 0.5, 0.5, 0.469], ["Ga", 0.6667, 0.8333, 0.469], ["Ga", 0.5, 0.0, 0.469], ["Ga", 0.6667, 0.3333, 0.469], ["Ga", 0.8333, 0.6667, 0.469], ["Ga", 0.8333, 0.1667, 0.469], ["N", 0.1667, 0.6667, 0.4559], ["N", 0.3333, 1.0, 0.4559], ["N", 0.1667, 0.1667, 0.4559], ["N", 0.3333, 0.5, 0.4559], ["N", 0.5, 0.8333, 0.4559], ["N", 0.5, 0.3333, 0.4559], ["N", 0.6667, 0.6667, 0.4559], ["N", 0.8333, 1.0, 0.4559], ["N", 0.6667, 0.1667, 0.4559], ["N", 0.8333, 0.5, 0.4559], ["N", 0.0, 0.8333, 0.4559], ["N", 1.0, 0.3333, 0.4559], ["Ga", 0.1667, 0.6667, 0.4158], ["Ga", 0.3333, 1.0, 0.4158], ["Ga", 0.1667, 0.1667, 0.4158], ["Ga", 0.3333, 0.5, 0.4158], ["Ga", 0.5, 0.8333, 0.4158], ["Ga", 0.5, 0.3333, 0.4158], ["Ga", 0.6667, 0.6667, 0.4158], ["Ga", 0.8333, 1.0, 0.4158], ["Ga", 0.6667, 0.1667, 0.4158], ["Ga", 0.8333, 0.5, 0.4158], ["Ga", 0.0, 0.8333, 0.4158], ["Ga", 1.0, 0.3333, 0.4158], ["N", 0.0, 0.5, 0.4026], ["N", 0.1667, 0.8333, 0.4026], ["N", 0.0, 0.0, 0.4026], ["N", 0.1667, 0.3333, 0.4026], ["N", 0.3333, 0.6667, 0.4026], ["N", 0.3333, 0.1667, 0.4026], ["N", 0.5, 0.5, 0.4026], ["N", 0.6667, 0.8333, 0.4026], ["N", 0.5, 0.0, 0.4026], ["N", 0.6667, 0.3333, 0.4026], ["N", 0.8333, 0.6667, 0.4026], ["N", 0.8333, 0.1667, 0.4026], ["Ga", 0.0, 0.5, 0.3625], ["Ga", 0.1667, 0.8333, 0.3625], ["Ga", 0.0, 0.0, 0.3625], ["Ga", 0.1667, 0.3333, 0.3625], ["Ga", 0.3333, 0.6667, 0.3625], ["Ga", 0.3333, 0.1667, 0.3625], ["Ga", 0.5, 0.5, 0.3625], ["Ga", 0.6667, 0.8333, 0.3625], ["Ga", 0.5, 0.0, 0.3625], ["Ga", 0.6667, 0.3333, 0.3625], ["Ga", 0.8333, 0.6667, 0.3625], ["Ga", 0.8333, 0.1667, 0.3625], ["N", 0.1667, 0.6667, 0.3494], ["N", 0.3333, 1.0, 0.3494], ["N", 0.1667, 0.1667, 0.3494], ["N", 0.3333, 0.5, 0.3494], ["N", 0.5, 0.8333, 0.3494], ["N", 0.5, 0.3333, 0.3494], ["N", 0.6667, 0.6667, 0.3494], ["N", 0.8333, 1.0, 0.3494], ["N", 0.6667, 0.1667, 0.3494], ["N", 0.8333, 0.5, 0.3494], ["N", 0.0, 0.8333, 0.3494], ["N", 1.0, 0.3333, 0.3494], ["H", 0.3333, 1.0, 0.3284], ["H", 0.1667, 0.1667, 0.3284], ["H", 0.3333, 0.5, 0.3284], ["H", 0.5, 0.8333, 0.3284], ["H", 0.6667, 0.6667, 0.3284], ["H", 0.6667, 0.1667, 0.3284], ["H", 0.8333, 0.5, 0.3284], ["H", 0.0, 0.8333, 0.3284], ["H", 1.0, 0.3333, 0.3284], ["Ga", 0.9992, 0.5002, 0.0028], ["Ga", 0.1666, 0.8294, 0.9988], ["Ga", 0.002, 0.0003, 0.0001], ["Ga", 0.1692, 0.339, 0.0008], ["Ga", 0.3374, 0.6682, 0.0014], ["Ga", 0.3329, 0.1656, 0.0004], ["Ga", 0.5037, 0.4991, 0.9986], ["Ga", 0.6675, 0.8308, 0.0034], ["Ga", 0.5068, 0.9991, 0.0011], ["Ga", 0.6661, 0.3283, 0.0009], ["Ga", 0.8312, 0.662, 0.9984], ["Ga", 0.8421, 0.1721, 0.9985], ["N", 0.1694, 0.6686, 0.0135], ["N", 0.335, 0.9972, 0.0114], ["N", 0.1657, 0.1676, 0.013], ["N", 0.3383, 0.5016, 0.0133], ["N", 0.5033, 0.8343, 0.0152], ["N", 0.4995, 0.3289, 0.0134], ["N", 0.669, 0.6641, 0.0135], ["N", 0.8368, 0.002, 0.0124], ["N", 0.6725, 0.1658, 0.0132], ["N", 0.83, 0.4986, 0.0136], ["N", 0.9998, 0.8315, 0.0119], ["N", 0.0031, 0.3349, 0.0142], ["Ga", 0.1676, 0.6676, 0.0535], ["Ga", 0.3335, 0.9995, 0.0528], ["Ga", 0.1665, 0.167, 0.0533], ["Ga", 0.3346, 0.5003, 0.0532], ["Ga", 0.5002, 0.8335, 0.0544], ["Ga", 0.5, 0.3331, 0.0532], ["Ga", 0.6668, 0.6651, 0.0534], ["Ga", 0.8344, 0.0013, 0.0532], ["Ga", 0.668, 0.1669, 0.0533], ["Ga", 0.8323, 0.5001, 0.0535], ["Ga", 0.9996, 0.8326, 0.0527], ["Ga", 0.0003, 0.333, 0.0537], ["N", 0.0, 0.5, 0.0664], ["N", 0.1667, 0.8333, 0.0664], ["N", 0.0, 0.0, 0.0664], ["N", 0.1667, 0.3333, 0.0664], ["N", 0.3333, 0.6667, 0.0664], ["N", 0.3333, 0.1667, 0.0664], ["N", 0.5, 0.5, 0.0664], ["N", 0.6667, 0.8333, 0.0664], ["N", 0.5, 0.0, 0.0664], ["N", 0.6667, 0.3333, 0.0664], ["N", 0.8333, 0.6667, 0.0664], ["N", 0.8333, 0.1667, 0.0664], ["Ga", 0.0, 0.5, 0.1066], ["Ga", 0.1667, 0.8333, 0.1066], ["Ga", 0.0, 0.0, 0.1066], ["Ga", 0.1667, 0.3333, 0.1066], ["Ga", 0.3333, 0.6667, 0.1066], ["Ga", 0.3333, 0.1667, 0.1066], ["Ga", 0.5, 0.5, 0.1066], ["Ga", 0.6667, 0.8333, 0.1066], ["Ga", 0.5, 0.0, 0.1066], ["Ga", 0.6667, 0.3333, 0.1066], ["Ga", 0.8333, 0.6667, 0.1066], ["Ga", 0.8333, 0.1667, 0.1066], ["N", 0.1667, 0.6667, 0.1197], ["N", 0.3333, 1.0, 0.1197], ["N", 0.1667, 0.1667, 0.1197], ["N", 0.3333, 0.5, 0.1197], ["N", 0.5, 0.8333, 0.1197], ["N", 0.5, 0.3333, 0.1197], ["N", 0.6667, 0.6667, 0.1197], ["N", 0.8333, 1.0, 0.1197], ["N", 0.6667, 0.1667, 0.1197], ["N", 0.8333, 0.5, 0.1197], ["N", 0.0, 0.8333, 0.1197], ["N", 1.0, 0.3333, 0.1197], ["Ga", 0.1667, 0.6667, 0.1598], ["Ga", 0.3333, 1.0, 0.1598], ["Ga", 0.1667, 0.1667, 0.1598], ["Ga", 0.3333, 0.5, 0.1598], ["Ga", 0.5, 0.8333, 0.1598], ["Ga", 0.5, 0.3333, 0.1598], ["Ga", 0.6667, 0.6667, 0.1598], ["Ga", 0.8333, 1.0, 0.1598], ["Ga", 0.6667, 0.1667, 0.1598], ["Ga", 0.8333, 0.5, 0.1598], ["Ga", 0.0, 0.8333, 0.1598], ["Ga", 1.0, 0.3333, 0.1598], ["N", 0.0, 0.5, 0.173], ["N", 0.1667, 0.8333, 0.173], ["N", 0.0, 0.0, 0.173], ["N", 0.1667, 0.3333, 0.173], ["N", 0.3333, 0.6667, 0.173], ["N", 0.3333, 0.1667, 0.173], ["N", 0.5, 0.5, 0.173], ["N", 0.6667, 0.8333, 0.173], ["N", 0.5, 0.0, 0.173], ["N", 0.6667, 0.3333, 0.173], ["N", 0.8333, 0.6667, 0.173], ["N", 0.8333, 0.1667, 0.173], ["Ga", 0.0, 0.5, 0.2131], ["Ga", 0.1667, 0.8333, 0.2131], ["Ga", 0.0, 0.0, 0.2131], ["Ga", 0.1667, 0.3333, 0.2131], ["Ga", 0.3333, 0.6667, 0.2131], ["Ga", 0.3333, 0.1667, 0.2131], ["Ga", 0.5, 0.5, 0.2131], ["Ga", 0.6667, 0.8333, 0.2131], ["Ga", 0.5, 0.0, 0.2131], ["Ga", 0.6667, 0.3333, 0.2131], ["Ga", 0.8333, 0.6667, 0.2131], ["Ga", 0.8333, 0.1667, 0.2131], ["N", 0.1667, 0.6667, 0.2263], ["N", 0.3333, 1.0, 0.2263], ["N", 0.1667, 0.1667, 0.2263], ["N", 0.3333, 0.5, 0.2263], ["N", 0.5, 0.8333, 0.2263], ["N", 0.5, 0.3333, 0.2263], ["N", 0.6667, 0.6667, 0.2263], ["N", 0.8333, 1.0, 0.2263], ["N", 0.6667, 0.1667, 0.2263], ["N", 0.8333, 0.5, 0.2263], ["N", 0.0, 0.8333, 0.2263], ["N", 1.0, 0.3333, 0.2263], ["H", 0.3333, 1.0, 0.2472], ["H", 0.1667, 0.1667, 0.2472], ["H", 0.3333, 0.5, 0.2472], ["H", 0.5, 0.8333, 0.2472], ["H", 0.6667, 0.6667, 0.2472], ["H", 0.6667, 0.1667, 0.2472], ["H", 0.8333, 0.5, 0.2472], ["H", 0.0, 0.8333, 0.2472], ["H", 1.0, 0.3333, 0.2472], ["Ga", 0.4671, 0.4199, 0.6901], ["O", 0.3712, 0.4495, 0.8334], ["O", 0.9537, 0.2019, 0.8529], ["Ga", 0.9323, 0.1056, 0.9366], ["Ga", 0.7414, 0.7002, 0.723], ["Ga", 0.5707, 0.2738, 0.7812], ["O", 0.0124, 0.8855, 0.8551], ["Ga", 0.6294, 0.2577, 0.8875], ["Ga", 0.6526, 0.464, 0.9458], ["O", 0.6852, 0.8231, 0.6102], ["Ga", 0.0001, 0.6509, 0.9422], ["Ga", 0.0385, 0.3911, 0.9423], ["O", 0.7067, 0.936, 0.8676], ["N", 0.2306, 0.9107, 0.8125], ["Ga", 0.6039, 0.0758, 0.7173], ["O", 0.9576, 0.6106, 0.7018], ["Ga", 0.1542, 0.966, 0.634], ["O", 0.0232, 0.5602, 0.8176], ["Ga", 0.1684, 0.9941, 0.9447], ["O", 0.1868, 0.7587, 0.869], ["Ga", 0.8109, 0.595, 0.8896], ["O", 0.1413, 0.8157, 0.611], ["Ga", 0.113, 0.7639, 0.6778], ["Ga", 0.8475, 0.8547, 0.6668], ["N", 0.2842, 0.9287, 0.66], ["Ga", 0.6106, 0.2993, 0.6469], ["Ga", 0.9788, 0.076, 0.7858], ["O", 0.3809, 0.1649, 0.7665], ["O", 0.7911, 0.6436, 0.6094], ["N", 0.7688, 0.5438, 0.811], ["O", 0.697, 0.6148, 0.8657], ["Ga", 0.8687, 0.2678, 0.7572], ["Ga", 0.3021, 0.3091, 0.8062], ["O", 0.33, 0.2977, 0.9138], ["O", 0.4094, 0.6267, 0.7719], ["Ga", 0.3981, 0.8686, 0.6401], ["O", 0.0129, 0.85, 0.6633], ["O", 0.1986, 0.1877, 0.8694], ["Ga", 0.0365, 0.0135, 0.7196], ["Ga", 0.0976, 0.8523, 0.8823], ["O", 0.1761, 0.3571, 0.9623], ["Si", 0.3332, 0.5597, 0.852], ["O", 0.3033, 0.8302, 0.7612], ["Si", 0.515, 0.8301, 0.9522], ["O", 0.17, 0.3059, 0.6146], ["O", 0.9325, 0.8995, 0.7997], ["Ga", 0.1371, 0.6534, 0.6216], ["N", 0.834, 0.1199, 0.7808], ["N", 0.4498, 0.2667, 0.6659], ["Ga", 0.7756, 0.1382, 0.8522], ["O", 0.3054, 0.1383, 0.6153], ["O", 0.9497, 0.6727, 0.7653], ["O", 0.2211, 0.0725, 0.7127], ["O", 0.2625, 0.3493, 0.7705], ["Ga", 0.204, 0.7427, 0.8282], ["N", 0.5036, 0.4759, 0.9607], ["Ga", 0.8566, 0.1429, 0.686], ["Ga", 0.5804, 0.8465, 0.6901], ["O", 0.0173, 0.9924, 0.6131], ["Ga", 0.7757, 0.4871, 0.6928], ["O", 0.0084, 0.1507, 0.7052], ["Ga", 0.1046, 0.573, 0.8824], ["Ga", 0.2718, 0.2148, 0.744], ["O", 0.0335, 0.4354, 0.765], ["Si", 0.3027, 0.182, 0.8914], ["O", 0.1426, 0.8273, 0.9594], ["O", 0.9968, 0.5081, 0.9657], ["O", 0.2044, 0.8022, 0.7137], ["O", 0.6151, 0.2822, 0.6113], ["Ga", 0.7156, 0.9935, 0.6284], ["O", 0.4835, 0.133, 0.7147], ["O", 0.4444, 0.1928, 0.8803], ["O", 0.3708, 0.7121, 0.9651], ["O", 0.5158, 0.8233, 0.9199], ["O", 0.099, 0.6129, 0.6583], ["O", 0.5557, 0.0936, 0.7812], ["Ga", 0.3802, 0.5899, 0.6405], ["O", 0.2938, 0.1555, 0.9626], ["O", 0.0622, 0.5468, 0.9195], ["O", 0.3068, 0.3432, 0.7143], ["O", 0.7345, 0.8343, 0.7], ["O", 0.0046, 0.3088, 0.6679], ["O", 0.6959, 0.6898, 0.6546], ["Ga", 0.3149, 0.2794, 0.6395], ["N", 0.6437, 0.5196, 0.7084], ["N", 0.6287, 0.6969, 0.8184], ["N", 0.1863, 0.4727, 0.8708], ["O", 0.5134, 0.555, 0.6142], ["Ga", 0.9226, 0.5215, 0.7845], ["N", 0.3393, 0.4407, 0.6633], ["O", 0.2531, 0.6046, 0.7293], ["O", 0.8123, 0.9372, 0.9197], ["O", 0.6596, 0.3083, 0.9623], ["Ga", 0.9505, 0.4267, 0.6517], ["O", 0.7332, 0.2946, 0.8543], ["Ga", 0.8537, 0.4811, 0.8378], ["O", 0.1495, 0.1537, 0.6583], ["O", 0.9388, 0.8231, 0.7213], ["Ga", 0.3565, 0.0883, 0.6868], ["O", 0.4715, 0.65, 0.8703], ["Ga", 0.8073, 0.8091, 0.9451], ["Ga", 0.2281, 0.4929, 0.7597], ["Ga", 0.6483, 0.7537, 0.8566], ["Ga", 0.0992, 0.2797, 0.8762], ["O", 0.9937, 0.9873, 0.9585], ["Ga", 0.167, 0.2954, 0.6845], ["Ga", 0.7872, 0.7209, 0.796], ["O", 0.6502, 0.0495, 0.8259], ["Si", 0.3149, 0.7711, 0.7319], ["Ga", 0.3417, 0.9852, 0.7815], ["N", 0.7755, 0.3722, 0.6659], ["N", 0.8502, 0.0192, 0.6554], ["Ga", 0.4729, 0.7117, 0.8064], ["Si", 0.6675, 0.0442, 0.7938], ["O", 0.8569, 0.1537, 0.6112], ["N", 0.4991, 0.8561, 0.7246], ["O", 0.9261, 0.5468, 0.8716], ["N", 0.3201, 0.6869, 0.6165], ["Ga", 0.3299, 0.3423, 0.9484], ["O", 0.6533, 0.0385, 0.6824], ["O", 0.7945, 0.1953, 0.7227], ["Ga", 0.0272, 0.7229, 0.7325], ["O", 0.4731, 0.7696, 0.66], ["Ga", 0.6596, 0.9617, 0.9015], ["O", 0.5482, 0.9864, 0.617], ["O", 0.9889, 0.48, 0.613], ["N", 0.6782, 0.14, 0.9071], ["O", 0.0368, 0.2577, 0.9146], ["N", 0.3225, 0.6689, 0.828], ["O", 0.655, 0.8199, 0.9646], ["O", 0.4887, 0.3369, 0.8074], ["Si", 0.6774, 0.6759, 0.6221], ["O", 0.696, 0.4328, 0.9101], ["O", 0.7613, 0.3529, 0.7707], ["O", 0.1375, 0.1425, 0.8105], ["O", 0.2039, 0.0149, 0.9071], ["Ga", 0.5568, 0.7756, 0.7538], ["Ga", 0.5912, 0.5095, 0.8274], ["Ga", 0.0973, 0.96, 0.8227], ["N", 0.8675, 0.2019, 0.9594], ["Ga", 0.693, 0.1743, 0.9447], ["O", 0.9609, 0.7414, 0.9099], ["O", 0.5814, 0.8791, 0.7853], ["N", 0.8222, 0.6501, 0.9576], ["Ga", 0.0114, 0.1437, 0.6315], ["O", 0.0815, 0.086, 0.7547], ["O", 0.7003, 0.735, 0.7577], ["O", 0.5486, 0.9906, 0.9632]]}, "structure_after_r2scan": {"lattice_angstrom": [[9.567, 5.524, 0.0], [-9.567, 5.524, 0.0], [0.0, 0.0, 48.744]], "sites_fractional": [["Ga", 0.992, 0.4901, 0.5747], ["Ga", 0.164, 0.8341, 0.5734], ["Ga", 0.0016, 0.9979, 0.5756], ["Ga", 0.1663, 0.3289, 0.577], ["Ga", 0.3332, 0.6704, 0.5774], ["Ga", 0.3312, 0.165, 0.5779], ["Ga", 0.4982, 0.5041, 0.5753], ["Ga", 0.6684, 0.8328, 0.5718], ["Ga", 0.5083, 0.0029, 0.5779], ["Ga", 0.6617, 0.3308, 0.5768], ["Ga", 0.8314, 0.6638, 0.5735], ["Ga", 0.8369, 0.1671, 0.5741], ["N", 0.1624, 0.6631, 0.5629], ["N", 0.339, 0.0009, 0.5641], ["N", 0.1675, 0.1647, 0.5621], ["N", 0.3301, 0.5017, 0.5638], ["N", 0.4996, 0.8342, 0.5627], ["N", 0.4951, 0.3348, 0.5636], ["N", 0.6638, 0.6644, 0.5605], ["N", 0.8361, 0.9993, 0.5614], ["N", 0.6683, 0.1664, 0.5626], ["N", 0.8289, 0.4947, 0.5623], ["N", 0.9972, 0.8314, 0.5613], ["N", 0.0032, 0.3321, 0.562], ["Ga", 0.1663, 0.6658, 0.5226], ["Ga", 0.3354, 0.0014, 0.5232], ["Ga", 0.1672, 0.1667, 0.5227], ["Ga", 0.3324, 0.5, 0.5232], ["Ga", 0.499, 0.8336, 0.5226], ["Ga", 0.4988, 0.3333, 0.5232], ["Ga", 0.6659, 0.6657, 0.5213], ["Ga", 0.8348, 0.0004, 0.5219], ["Ga", 0.6664, 0.1663, 0.5227], ["Ga", 0.8324, 0.4986, 0.5223], ["Ga", 0.9994, 0.8337, 0.5218], ["Ga", 0.0012, 0.3332, 0.5222], ["N", 0.0, 0.5, 0.5092], ["N", 0.1667, 0.8333, 0.5092], ["N", 0.0, 0.0, 0.5092], ["N", 0.1667, 0.3333, 0.5092], ["N", 0.3333, 0.6667, 0.5092], ["N", 0.3333, 0.1667, 0.5092], ["N", 0.5, 0.5, 0.5092], ["N", 0.6667, 0.8333, 0.5092], ["N", 0.5, 0.0, 0.5092], ["N", 0.6667, 0.3333, 0.5092], ["N", 0.8333, 0.6667, 0.5092], ["N", 0.8333, 0.1667, 0.5092], ["Ga", 0.0, 0.5, 0.469], ["Ga", 0.1667, 0.8333, 0.469], ["Ga", 0.0, 0.0, 0.469], ["Ga", 0.1667, 0.3333, 0.469], ["Ga", 0.3333, 0.6667, 0.469], ["Ga", 0.3333, 0.1667, 0.469], ["Ga", 0.5, 0.5, 0.469], ["Ga", 0.6667, 0.8333, 0.469], ["Ga", 0.5, 0.0, 0.469], ["Ga", 0.6667, 0.3333, 0.469], ["Ga", 0.8333, 0.6667, 0.469], ["Ga", 0.8333, 0.1667, 0.469], ["N", 0.1667, 0.6667, 0.4559], ["N", 0.3333, 1.0, 0.4559], ["N", 0.1667, 0.1667, 0.4559], ["N", 0.3333, 0.5, 0.4559], ["N", 0.5, 0.8333, 0.4559], ["N", 0.5, 0.3333, 0.4559], ["N", 0.6667, 0.6667, 0.4559], ["N", 0.8333, 1.0, 0.4559], ["N", 0.6667, 0.1667, 0.4559], ["N", 0.8333, 0.5, 0.4559], ["N", 0.0, 0.8333, 0.4559], ["N", 1.0, 0.3333, 0.4559], ["Ga", 0.1667, 0.6667, 0.4158], ["Ga", 0.3333, 1.0, 0.4158], ["Ga", 0.1667, 0.1667, 0.4158], ["Ga", 0.3333, 0.5, 0.4158], ["Ga", 0.5, 0.8333, 0.4158], ["Ga", 0.5, 0.3333, 0.4158], ["Ga", 0.6667, 0.6667, 0.4158], ["Ga", 0.8333, 1.0, 0.4158], ["Ga", 0.6667, 0.1667, 0.4158], ["Ga", 0.8333, 0.5, 0.4158], ["Ga", 0.0, 0.8333, 0.4158], ["Ga", 1.0, 0.3333, 0.4158], ["N", 0.0, 0.5, 0.4026], ["N", 0.1667, 0.8333, 0.4026], ["N", 0.0, 0.0, 0.4026], ["N", 0.1667, 0.3333, 0.4026], ["N", 0.3333, 0.6667, 0.4026], ["N", 0.3333, 0.1667, 0.4026], ["N", 0.5, 0.5, 0.4026], ["N", 0.6667, 0.8333, 0.4026], ["N", 0.5, 0.0, 0.4026], ["N", 0.6667, 0.3333, 0.4026], ["N", 0.8333, 0.6667, 0.4026], ["N", 0.8333, 0.1667, 0.4026], ["Ga", 0.0, 0.5, 0.3625], ["Ga", 0.1667, 0.8333, 0.3625], ["Ga", 0.0, 0.0, 0.3625], ["Ga", 0.1667, 0.3333, 0.3625], ["Ga", 0.3333, 0.6667, 0.3625], ["Ga", 0.3333, 0.1667, 0.3625], ["Ga", 0.5, 0.5, 0.3625], ["Ga", 0.6667, 0.8333, 0.3625], ["Ga", 0.5, 0.0, 0.3625], ["Ga", 0.6667, 0.3333, 0.3625], ["Ga", 0.8333, 0.6667, 0.3625], ["Ga", 0.8333, 0.1667, 0.3625], ["N", 0.1667, 0.6667, 0.3494], ["N", 0.3333, 1.0, 0.3494], ["N", 0.1667, 0.1667, 0.3494], ["N", 0.3333, 0.5, 0.3494], ["N", 0.5, 0.8333, 0.3494], ["N", 0.5, 0.3333, 0.3494], ["N", 0.6667, 0.6667, 0.3494], ["N", 0.8333, 1.0, 0.3494], ["N", 0.6667, 0.1667, 0.3494], ["N", 0.8333, 0.5, 0.3494], ["N", 0.0, 0.8333, 0.3494], ["N", 1.0, 0.3333, 0.3494], ["H", 0.3333, 1.0, 0.3284], ["H", 0.1667, 0.1667, 0.3284], ["H", 0.3333, 0.5, 0.3284], ["H", 0.5, 0.8333, 0.3284], ["H", 0.6667, 0.6667, 0.3284], ["H", 0.6667, 0.1667, 0.3284], ["H", 0.8333, 0.5, 0.3284], ["H", 0.0, 0.8333, 0.3284], ["H", 1.0, 0.3333, 0.3284], ["Ga", 0.9987, 0.5015, 0.0026], ["Ga", 0.1662, 0.8312, 0.9984], ["Ga", 0.0015, 0.0018, 0.9997], ["Ga", 0.168, 0.3405, 0.0004], ["Ga", 0.3369, 0.6697, 0.0011], ["Ga", 0.3326, 0.1674, 0.0], ["Ga", 0.5027, 0.5008, 0.9986], ["Ga", 0.6669, 0.8319, 0.003], ["Ga", 0.5064, 0.0002, 0.001], ["Ga", 0.6653, 0.3297, 0.0008], ["Ga", 0.8306, 0.6635, 0.9982], ["Ga", 0.8411, 0.1737, 0.9981], ["N", 0.1692, 0.6704, 0.0133], ["N", 0.3347, 0.9988, 0.0113], ["N", 0.1651, 0.169, 0.0128], ["N", 0.3372, 0.503, 0.0133], ["N", 0.5033, 0.8355, 0.0152], ["N", 0.4989, 0.3302, 0.0135], ["N", 0.6686, 0.6658, 0.0135], ["N", 0.8364, 0.0033, 0.0123], ["N", 0.6719, 0.1672, 0.0132], ["N", 0.8296, 0.5, 0.0136], ["N", 0.9998, 0.8333, 0.0119], ["N", 0.0023, 0.3364, 0.0141], ["Ga", 0.1675, 0.6678, 0.0533], ["Ga", 0.3333, 0.9996, 0.0526], ["Ga", 0.1663, 0.1672, 0.0531], ["Ga", 0.3344, 0.5004, 0.0531], ["Ga", 0.5002, 0.8335, 0.0543], ["Ga", 0.4999, 0.3331, 0.0531], ["Ga", 0.6668, 0.6654, 0.0532], ["Ga", 0.8343, 0.0014, 0.0529], ["Ga", 0.668, 0.1671, 0.0532], ["Ga", 0.8322, 0.5003, 0.0534], ["Ga", 0.9995, 0.8328, 0.0526], ["Ga", 0.0003, 0.3332, 0.0536], ["N", 0.0, 0.5, 0.0664], ["N", 0.1667, 0.8333, 0.0664], ["N", 0.0, 0.0, 0.0664], ["N", 0.1667, 0.3333, 0.0664], ["N", 0.3333, 0.6667, 0.0664], ["N", 0.3333, 0.1667, 0.0664], ["N", 0.5, 0.5, 0.0664], ["N", 0.6667, 0.8333, 0.0664], ["N", 0.5, 0.0, 0.0664], ["N", 0.6667, 0.3333, 0.0664], ["N", 0.8333, 0.6667, 0.0664], ["N", 0.8333, 0.1667, 0.0664], ["Ga", 0.0, 0.5, 0.1066], ["Ga", 0.1667, 0.8333, 0.1066], ["Ga", 0.0, 0.0, 0.1066], ["Ga", 0.1667, 0.3333, 0.1066], ["Ga", 0.3333, 0.6667, 0.1066], ["Ga", 0.3333, 0.1667, 0.1066], ["Ga", 0.5, 0.5, 0.1066], ["Ga", 0.6667, 0.8333, 0.1066], ["Ga", 0.5, 0.0, 0.1066], ["Ga", 0.6667, 0.3333, 0.1066], ["Ga", 0.8333, 0.6667, 0.1066], ["Ga", 0.8333, 0.1667, 0.1066], ["N", 0.1667, 0.6667, 0.1197], ["N", 0.3333, 1.0, 0.1197], ["N", 0.1667, 0.1667, 0.1197], ["N", 0.3333, 0.5, 0.1197], ["N", 0.5, 0.8333, 0.1197], ["N", 0.5, 0.3333, 0.1197], ["N", 0.6667, 0.6667, 0.1197], ["N", 0.8333, 1.0, 0.1197], ["N", 0.6667, 0.1667, 0.1197], ["N", 0.8333, 0.5, 0.1197], ["N", 0.0, 0.8333, 0.1197], ["N", 1.0, 0.3333, 0.1197], ["Ga", 0.1667, 0.6667, 0.1598], ["Ga", 0.3333, 1.0, 0.1598], ["Ga", 0.1667, 0.1667, 0.1598], ["Ga", 0.3333, 0.5, 0.1598], ["Ga", 0.5, 0.8333, 0.1598], ["Ga", 0.5, 0.3333, 0.1598], ["Ga", 0.6667, 0.6667, 0.1598], ["Ga", 0.8333, 1.0, 0.1598], ["Ga", 0.6667, 0.1667, 0.1598], ["Ga", 0.8333, 0.5, 0.1598], ["Ga", 0.0, 0.8333, 0.1598], ["Ga", 1.0, 0.3333, 0.1598], ["N", 0.0, 0.5, 0.173], ["N", 0.1667, 0.8333, 0.173], ["N", 0.0, 0.0, 0.173], ["N", 0.1667, 0.3333, 0.173], ["N", 0.3333, 0.6667, 0.173], ["N", 0.3333, 0.1667, 0.173], ["N", 0.5, 0.5, 0.173], ["N", 0.6667, 0.8333, 0.173], ["N", 0.5, 0.0, 0.173], ["N", 0.6667, 0.3333, 0.173], ["N", 0.8333, 0.6667, 0.173], ["N", 0.8333, 0.1667, 0.173], ["Ga", 0.0, 0.5, 0.2131], ["Ga", 0.1667, 0.8333, 0.2131], ["Ga", 0.0, 0.0, 0.2131], ["Ga", 0.1667, 0.3333, 0.2131], ["Ga", 0.3333, 0.6667, 0.2131], ["Ga", 0.3333, 0.1667, 0.2131], ["Ga", 0.5, 0.5, 0.2131], ["Ga", 0.6667, 0.8333, 0.2131], ["Ga", 0.5, 0.0, 0.2131], ["Ga", 0.6667, 0.3333, 0.2131], ["Ga", 0.8333, 0.6667, 0.2131], ["Ga", 0.8333, 0.1667, 0.2131], ["N", 0.1667, 0.6667, 0.2263], ["N", 0.3333, 1.0, 0.2263], ["N", 0.1667, 0.1667, 0.2263], ["N", 0.3333, 0.5, 0.2263], ["N", 0.5, 0.8333, 0.2263], ["N", 0.5, 0.3333, 0.2263], ["N", 0.6667, 0.6667, 0.2263], ["N", 0.8333, 1.0, 0.2263], ["N", 0.6667, 0.1667, 0.2263], ["N", 0.8333, 0.5, 0.2263], ["N", 0.0, 0.8333, 0.2263], ["N", 1.0, 0.3333, 0.2263], ["H", 0.3333, 1.0, 0.2472], ["H", 0.1667, 0.1667, 0.2472], ["H", 0.3333, 0.5, 0.2472], ["H", 0.5, 0.8333, 0.2472], ["H", 0.6667, 0.6667, 0.2472], ["H", 0.6667, 0.1667, 0.2472], ["H", 0.8333, 0.5, 0.2472], ["H", 0.0, 0.8333, 0.2472], ["H", 1.0, 0.3333, 0.2472], ["Ga", 0.4627, 0.4249, 0.6906], ["O", 0.3639, 0.4569, 0.8335], ["O", 0.9477, 0.2037, 0.8525], ["Ga", 0.9289, 0.11, 0.936], ["Ga", 0.7363, 0.7061, 0.7237], ["Ga", 0.5637, 0.2815, 0.7811], ["O", 0.0053, 0.8942, 0.8553], ["Ga", 0.6258, 0.2635, 0.8875], ["Ga", 0.6509, 0.4674, 0.9459], ["O", 0.6833, 0.8256, 0.6104], ["Ga", 0.9967, 0.6546, 0.9419], ["Ga", 0.0354, 0.3958, 0.9416], ["O", 0.702, 0.9433, 0.8673], ["N", 0.2239, 0.9195, 0.8128], ["Ga", 0.5995, 0.0827, 0.7174], ["O", 0.9532, 0.6185, 0.7018], ["Ga", 0.151, 0.9707, 0.6346], ["O", 0.0144, 0.569, 0.8177], ["Ga", 0.1661, 0.9978, 0.9443], ["O", 0.1791, 0.765, 0.869], ["Ga", 0.8046, 0.6026, 0.8899], ["O", 0.1408, 0.8206, 0.6112], ["Ga", 0.1089, 0.7698, 0.6781], ["Ga", 0.8425, 0.8581, 0.6678], ["N", 0.2806, 0.9347, 0.6602], ["Ga", 0.6065, 0.3039, 0.6473], ["Ga", 0.9714, 0.0844, 0.7861], ["O", 0.3746, 0.1725, 0.7662], ["O", 0.7907, 0.6486, 0.6098], ["N", 0.7608, 0.5522, 0.811], ["O", 0.6912, 0.6235, 0.8664], ["Ga", 0.8619, 0.277, 0.7574], ["Ga", 0.2942, 0.3174, 0.8064], ["O", 0.3267, 0.3034, 0.9138], ["O", 0.4038, 0.6345, 0.7721], ["Ga", 0.3945, 0.8743, 0.6405], ["O", 0.0077, 0.8535, 0.6632], ["O", 0.1959, 0.1955, 0.8691], ["Ga", 0.0318, 0.0211, 0.72], ["Ga", 0.0911, 0.8596, 0.882], ["O", 0.1745, 0.3619, 0.9622], ["Si", 0.3255, 0.5676, 0.8517], ["O", 0.2978, 0.8389, 0.7617], ["Si", 0.5152, 0.8321, 0.952], ["O", 0.1672, 0.3085, 0.6145], ["O", 0.9256, 0.9076, 0.7998], ["Ga", 0.1356, 0.6584, 0.6223], ["N", 0.8273, 0.1296, 0.7812], ["N", 0.4459, 0.2728, 0.6659], ["Ga", 0.7701, 0.1445, 0.8516], ["O", 0.3028, 0.1425, 0.6154], ["O", 0.9434, 0.6809, 0.7649], ["O", 0.2157, 0.0792, 0.7129], ["O", 0.2539, 0.3573, 0.7708], ["Ga", 0.1958, 0.7498, 0.828], ["N", 0.5015, 0.4782, 0.9608], ["Ga", 0.8516, 0.1483, 0.6861], ["Ga", 0.5753, 0.854, 0.6907], ["O", 0.0148, 0.9964, 0.6133], ["Ga", 0.7713, 0.494, 0.6931], ["O", 0.0039, 0.1572, 0.7049], ["Ga", 0.0965, 0.5786, 0.8818], ["Ga", 0.2645, 0.223, 0.7446], ["O", 0.0266, 0.4446, 0.765], ["Si", 0.299, 0.1884, 0.8912], ["O", 0.1402, 0.8311, 0.9592], ["O", 0.9961, 0.5124, 0.9657], ["O", 0.1999, 0.8114, 0.714], ["O", 0.6145, 0.2843, 0.6117], ["Ga", 0.7124, 0.9954, 0.6289], ["O", 0.4816, 0.1428, 0.7143], ["O", 0.4407, 0.1983, 0.8804], ["O", 0.3711, 0.7138, 0.965], ["O", 0.5144, 0.8277, 0.9198], ["O", 0.0972, 0.6184, 0.6588], ["O", 0.5493, 0.1021, 0.7814], ["Ga", 0.3764, 0.5964, 0.6416], ["O", 0.2918, 0.1577, 0.9626], ["O", 0.0556, 0.5509, 0.919], ["O", 0.3019, 0.3492, 0.7145], ["O", 0.7267, 0.8377, 0.7003], ["O", 0.9995, 0.3117, 0.6671], ["O", 0.692, 0.6931, 0.6549], ["Ga", 0.3122, 0.285, 0.6396], ["N", 0.6393, 0.5261, 0.7087], ["N", 0.621, 0.7043, 0.8185], ["N", 0.1785, 0.4784, 0.8705], ["O", 0.5123, 0.5573, 0.6141], ["Ga", 0.9144, 0.5303, 0.7845], ["N", 0.3346, 0.4451, 0.6635], ["O", 0.2475, 0.614, 0.7297], ["O", 0.8099, 0.9413, 0.9195], ["O", 0.6576, 0.3113, 0.9624], ["Ga", 0.9469, 0.433, 0.6521], ["O", 0.7291, 0.3016, 0.8544], ["Ga", 0.8451, 0.4902, 0.8377], ["O", 0.1469, 0.1586, 0.6583], ["O", 0.9333, 0.8309, 0.721], ["Ga", 0.3511, 0.0949, 0.6873], ["O", 0.4632, 0.6584, 0.8702], ["Ga", 0.8101, 0.8139, 0.9444], ["Ga", 0.2214, 0.5026, 0.7602], ["Ga", 0.6405, 0.7593, 0.8567], ["Ga", 0.0942, 0.2856, 0.8754], ["O", 0.9913, 0.9897, 0.9586], ["Ga", 0.1629, 0.3006, 0.6847], ["Ga", 0.7789, 0.7297, 0.7961], ["O", 0.6413, 0.0557, 0.826], ["Si", 0.3099, 0.7805, 0.7324], ["Ga", 0.3356, 0.994, 0.7819], ["N", 0.7723, 0.3819, 0.6658], ["N", 0.846, 0.0222, 0.6558], ["Ga", 0.4662, 0.721, 0.8065], ["Si", 0.6605, 0.0522, 0.7939], ["O", 0.8533, 0.154, 0.6112], ["N", 0.4935, 0.8646, 0.7248], ["O", 0.9178, 0.5529, 0.8718], ["N", 0.3179, 0.6911, 0.6166], ["Ga", 0.3276, 0.3466, 0.9484], ["O", 0.6488, 0.0451, 0.6822], ["O", 0.7897, 0.2019, 0.7228], ["Ga", 0.0222, 0.7312, 0.7324], ["O", 0.4682, 0.7754, 0.6605], ["Ga", 0.6553, 0.9674, 0.9011], ["O", 0.545, 0.9883, 0.617], ["O", 0.9878, 0.4854, 0.6132], ["N", 0.6723, 0.1444, 0.9073], ["O", 0.0325, 0.2628, 0.9142], ["N", 0.3138, 0.6756, 0.8276], ["O", 0.6542, 0.8207, 0.9643], ["O", 0.4805, 0.3443, 0.807], ["Si", 0.6752, 0.6786, 0.6225], ["O", 0.6913, 0.4384, 0.9101], ["O", 0.7535, 0.362, 0.7702], ["O", 0.1303, 0.1506, 0.8106], ["O", 0.1993, 0.0213, 0.9068], ["Ga", 0.5508, 0.7833, 0.754], ["Ga", 0.5819, 0.5167, 0.8266], ["Ga", 0.0901, 0.9687, 0.8228], ["N", 0.865, 0.2051, 0.9592], ["Ga", 0.6901, 0.1773, 0.9447], ["O", 0.9561, 0.7493, 0.9104], ["O", 0.5753, 0.8875, 0.7853], ["N", 0.8202, 0.6532, 0.9577], ["Ga", 0.0076, 0.1473, 0.6321], ["O", 0.0738, 0.0949, 0.7548], ["O", 0.6941, 0.7422, 0.7582], ["O", 0.5489, 0.992, 0.9634]]}, "definitions": "The barrier for holes is the channel's valence edge less the insulator's, and that for electrons is the insulator's conduction edge less the channel's. By our own rule, the glass's valence edge passes over one filled level for every 20 anions, which in oxides usually puts it 0.2 to 0.7 eV under the highest, and with nitrogen can put it further. Its conduction edge passes over up to as many empty levels that are spread over fewer than ten atoms.", "notes_on_the_results": {"known_limit": "Against 12 measured cases on GaN and SiC, ten of this method's conduction edges were within about 0.8 eV, as often high as low. MgO's was about 3 eV too low, and that of an oxide of Al and Ti 1.5 eV too high. So a change in the barrier for electrons between insulators was no better than predicting none. "}, "run_times": ["r²SCAN and HSE06 on the channel's crystal (4 atoms): 11 s on 16 vCPUs (Intel Xeon).", "melt, quench and vibrations of the glass with PET-MAD, 6 runs (125 atoms): 1,609 to 3,774 s each on 4 vCPUs (AMD EPYC, Intel Xeon).", "r²SCAN relaxation of the glass in the DFT code, 6 runs (125 atoms): 182 to 498 s each on 16 vCPUs (AMD EPYC, Intel Xeon).", "levels of the glass in the DFT code, once with HSE06 and twice with dielectric-dependent PBE0, 6 runs (125 atoms): 555 to 906 s each on 16 vCPUs (AMD EPYC, Intel Xeon).", "melt and quench of the insulator on the channel with PET-MAD, 10 runs (316 atoms): 1,056 to 1,974 s each on 16 vCPUs (AMD EPYC, Intel Xeon).", "r²SCAN relaxation of the stack in the DFT code, 10 runs (406 atoms): 410 to 877 s each on 16 vCPUs (AMD EPYC, Intel Xeon)."]}